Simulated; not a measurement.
{"property": "core-level binding energies and their shifts (XPS)", "surface": "fluorinated monoclinic HfO₂(001), with 7.6 bridging F per nm²", "species": "RuO4 (ruthenium tetroxide), adsorbed whole. 1 of its O is bonded to 1 Hf of the surface.", "structure_from": "r²SCAN+rVV10 in our DFT code relaxed it, after a search with a learned potential. It's the lowest structure found in which the adsorbate stays whole, and its reactions, which may lead lower, weren't searched for. In that functional it lies at -0.85 eV from the clean slab and the free adsorbate.", "series": ["Core levels after adsorption of compounds of Ru on fluorinated monoclinic HfO₂(001), with 7.6 bridging F per nm², changing the ligands", "Core levels after adsorption of RuO4 on monoclinic HfO₂(001), changing how the surface is ended"], "slab": "The slab was cut from the bulk crystal, with 4 trilayers, of which the lowest is held. Water was split on it, at places that were sought with the learned potential PET-MAD and ranked in r²SCAN+rVV10, and each OH was then replaced by F. Its back has the same ending, which is held too. Here its cell has 16 F, 60 O, 32 Hf and Ru in all, on 1.06 nm², which makes 0.95 of the added species per nm². A form in which half of the F have changed places with O is lower by about 0.01 eV for each F. The clean face is metastable, as a rearranged form of a slab of 104 atoms lies about 0.2 eV lower in r²SCAN+rVV10.", "definition": "A binding energy is the energy that takes one electron out of that atom's core shell, with the other electrons relaxed and the nuclei held, as in the main line of an X-ray photoelectron spectrum (XPS). It counts from the clean face's vacuum level, with the substrate's own lines held where they are on the clean face, as spectra are aligned in practice. A measured spectrum counts from the sample's Fermi level, and so lies several eV lower, so it's the distances between the lines here, the substrate's included, that compare with one. A shift is this line less the other, so that a positive one is a higher binding energy. Its initial-state part is the change in the depth of the shell's Kohn–Sham level without a hole, and its final-state part is the rest, which is negative where the hole is better screened. Satellites, multiplets and vibrations are left out.", "method": "Plane-wave PAW DFT in VASP 6.6.1, in r²SCAN, HSE06 and PBEsol, all on that one structure, with a cutoff of 450 eV, real-space projectors, Gaussian smearing of 0.05 eV, the Γ point, and the Coulomb kernel cut off across the vacuum. The PAW files are F, O, Hf_sv_GW and Ru. Each energy is the difference of two self-consistent total energies, with and without the hole (ΔSCF). The hole is spherical and has no spin, and the rest of the core is frozen. The runs have no spin. The electron leaves the slab. Our own classical correction turns the thin slab, with a hole in every cell, into a thick solid with one hole. It treats the hole as a charge in a layered dielectric (after Komsa and Pasquarello, Phys. Rev. Lett. 110, 095505, 2013), whose permittivity is the slab's own answer to a field in r²SCAN. With a hole the bands' fillings are held, with few or no empty bands, so VASP's warnings of too few bands and of their order are expected. The energy is minimised until a step gains under 3 meV, or for at most 16 steps (twice, if those still gain over 30), in PBEsol from the ground state's orbitals, and then in each other functional from the last one's. That aims at the state which grows out of the ground state, though where the hole pulls an empty level down, electrons can drift into it. Charges are Bader's, from critic2, and count the hole's own. They're only a rough guide to a shift, since a hole makes its atom's basin swell, and the border between two atoms of one element moves easily. So a species' gain of Bader electrons overstates what the hole draws from the slab, most of all where its atom is bonded to the surface. A bond here is a distance within about 0.4 Å of the sum of two covalent radii.", "scale": "The calculation gives only differences, so each functional is made to match one measured line of each element, which no shift depends on: Ru 3d5/2 at 280 eV from the Fermi level in ruthenium (as given by the X-Ray Data Booklet), with HSE06 made to match r²SCAN on RuCp2 gas instead; O 1s at 539.9 eV in H2O gas (as given by Ozaki et al., 2016); Hf 4f7/2 at 14.2 eV from the Fermi level in hafnium (as given by the X-Ray Data Booklet), with HSE06 made to match r²SCAN on HfCl4 gas instead. ", "known_errors": "Our lab check was on OH, water and small molecules on oxides, half of them on TiO₂. r²SCAN missed 14 measured shifts between two lines of one element in one sample by 0.30 eV on average, or 11% of their mean size (HSE06 by 0.31 eV and PBEsol by 0.29 eV), and by 1.1 at most, and had the right sign in 14 of the 14 of 0.2 eV or more. It missed 4 distances between lines of unlike elements by 0.34 eV on average, or 0.16% (HSE06 by 0.26 eV and PBEsol by 0.53 eV), and by 0.5 at most. That met our own marks. It had no case like this one, with such a species on this sort of substrate, so these values' errors may be larger. A transition metal's own line in a compound is less sure: r²SCAN missed 6 measured shifts of Ti, Cr, Fe and Co between gases by 0.45 eV on average, or 18% (HSE06 by 0.30 eV). The scale of Ru and Hf is set in a metallic crystal, and carries over to other materials less well. On such scales r²SCAN's binding energies of gases were off from measurements by -0.1 to +0.1 eV for Sn, -1.2 to -0.3 eV for Ti, -1.1 to -0.3 eV for Cr, +0.3 to +0.4 eV for Fe and +0.2 to +0.9 eV for Co (at most 0.3%), and no other element was tested. A distance between such a line and another element's has that error too, and shifts between like compounds should be surer. On the molecules by which we chose the PAW files, r²SCAN's shifts differed on average from those of all-electron PySCF, whose whole core relaxes, by 0.34 eV for Ru (5%; 3 molecules; 0.07 eV in the final-state part alone), 0.03 eV for O (2%; 8 molecules; 0.05 eV in the final-state part alone) and 0.04 eV for Hf (2%; 3 molecules; 0.25 eV in the final-state part alone). In tests on a few insulators and semiconductors, a line moved by 0.03 eV on average and 0.16 at most with the holes twice as far apart, at the same coverage (21 holes, in PBEsol); by 0.03 eV on average and 0.10 at most with a thicker slab (9 holes, in PBEsol); by 0.01 eV on average and 0.08 at most with a finer k-mesh (15 holes, in PBEsol); by 0.03 eV on average and 0.13 at most with a cutoff of 600 eV and exact projectors (9 holes, in r²SCAN). Between our thin slabs of one compound, the distance of the substrate's own lines from each other varies by up to about 0.4 eV (0.7 in SrTiO₃). No shift of a surface species from a free molecule was checked against measurements, and such a one also has the error of the face's vacuum level. The lines are for this coverage, and include the field of the species in the other cells. In three PBEsol tests outside metals, a quarter of the coverage moved a line by 0.14 to 0.37 eV, or 14 to 27% of the species' change to the vacuum level. A line also depends on its structure: bonds 0.02 Å shorter moved one molecule's Hf 4f by 0.22 eV.", "substrate": {"about": "Its own lines are of a hole on one atom near the clean slab's middle, which is only 5 Å under its outermost atoms, moved by their initial-state shifts to the mean of that element's atoms there.", "binding_energy_eV": {"Hf 4f7/2": {"r²SCAN": 22.56, "HSE06": 22.59, "PBEsol": 22.15}, "O 1s": {"r²SCAN": 536.44, "HSE06": 536.48, "PBEsol": 536.52}}, "standard_deviation_of_those_atoms'_levels_in_r²SCAN_eV": {"Hf": 0.04, "O": 0.17}, "electronic_permittivity_in_the_slab's_middle_in_r²SCAN": 4.3, "change_of_the_vacuum_level_from_the_clean_face's_in_r²SCAN_eV": -0.48}, "lines": [{"line": "Ru 3d5/2", "atom": "Ru1", "which_is": "Ru in RuO4, bonded to 4 O", "atoms_like_it_with_itself": 1, "bond_lengths_ang": {"O": [1.67, 1.68, 1.68, 1.71]}, "height_over_the_clean_face's_outermost_heavy_atom_ang": 2.3, "binding_energy_eV": {"r²SCAN": null, "HSE06": null, "PBEsol": null}}, {"line": "O 1s", "atom": "O2", "which_is": "O in RuO4, bonded to Ru, and to Hf of the surface", "atoms_like_it_with_itself": 1, "bond_lengths_ang": {"Ru": [1.71], "surface Hf": [2.3]}, "height_over_the_clean_face's_outermost_heavy_atom_ang": 0.9, "rerun": "So r²SCAN and HSE06 were run again from r²SCAN's own ground state, which stops sooner, with less of that transfer, and those are the values here. Where a transfer is real, the first value may be the better one. PBEsol's correction for the images takes the new dipole too. At first r²SCAN gave 537.94 eV.", "doubt": "Its energy was slow to settle, probably as electrons drifted into a level that the hole pulls down. So every functional's value may include some or all of that transfer, and a measured line may be split, or lie higher. ", "binding_energy_eV": {"r²SCAN": 538.3, "HSE06": 538.44, "PBEsol": 538.31}, "shifts": [{"from": "the substrate's own line", "eV": {"r²SCAN": 1.86, "HSE06": 1.96, "PBEsol": 1.8}, "initial-state_part_in_r²SCAN_eV": 2.33, "final-state_part_in_r²SCAN_eV": -0.47}, {"from": "free RuO4's O bonded to Ru", "eV": {"r²SCAN": -1.02, "HSE06": -0.94, "PBEsol": -1.1}, "initial-state_part_in_r²SCAN_eV": 0.64, "final-state_part_in_r²SCAN_eV": -1.66}], "in_r²SCAN": {"bader_charge_without_and_with_the_hole_e": [-0.72, -0.52], "species'_gain_of_bader_electrons_with_the_hole": 0.4, "correction_for_the_hole's_images_already_included_eV": 3.27}}, {"line": "O 1s", "atom": "O3", "which_is": "O in RuO4, bonded to Ru", "atoms_like_it_with_itself": 3, "bond_lengths_ang": {"Ru": [1.68]}, "height_over_the_clean_face's_outermost_heavy_atom_ang": 3.7, "rerun": "So r²SCAN and HSE06 were run again from r²SCAN's own ground state, which stops sooner, with less of that transfer, and those are the values here. Where a transfer is real, the first value may be the better one. PBEsol's correction for the images takes the new dipole too. At first r²SCAN gave 537.84 eV.", "doubt": "Its energy was slow to settle, probably as electrons drifted into a level that the hole pulls down. So every functional's value may include some or all of that transfer, and a measured line may be split, or lie higher. ", "binding_energy_eV": {"r²SCAN": 538.2, "HSE06": 538.46, "PBEsol": 538.16}, "shifts": [{"from": "the substrate's own line", "eV": {"r²SCAN": 1.76, "HSE06": 1.98, "PBEsol": 1.64}, "initial-state_part_in_r²SCAN_eV": 2.59, "final-state_part_in_r²SCAN_eV": -0.83}, {"from": "free RuO4's O bonded to Ru", "eV": {"r²SCAN": -1.12, "HSE06": -0.92, "PBEsol": -1.26}, "initial-state_part_in_r²SCAN_eV": 0.9, "final-state_part_in_r²SCAN_eV": -2.02}], "in_r²SCAN": {"bader_charge_without_and_with_the_hole_e": [-0.51, -0.35], "species'_gain_of_bader_electrons_with_the_hole": 0.49, "correction_for_the_hole's_images_already_included_eV": 3.27}}, {"line": "Hf 4f7/2", "atom": "Hf4", "which_is": "surface Hf bonded to 4 O and 2 F, and to O of the species", "atoms_like_it_with_itself": 1, "bond_lengths_ang": {"O": [1.94, 2.04, 2.13, 2.22], "F": [2.1, 2.16], "species O": [2.3]}, "height_over_the_clean_face's_outermost_heavy_atom_ang": -1.0, "binding_energy_eV": {"r²SCAN": 22.7, "HSE06": 22.74, "PBEsol": 22.29}, "shifts": [{"from": "the substrate's own line", "eV": {"r²SCAN": 0.14, "HSE06": 0.15, "PBEsol": 0.14}, "initial-state_part_in_r²SCAN_eV": -0.11, "final-state_part_in_r²SCAN_eV": 0.25}], "in_r²SCAN": {"bader_charge_without_and_with_the_hole_e": [2.67, 2.85], "correction_for_the_hole's_images_already_included_eV": 2.98}}], "agreement_of_the_functionals": {"shifts_whose_sign_they_agree_on": 5, "shifts_whose_sign_they_disagree_on": 0, "their_mean_span": "0.20 eV, or 17% of the shifts' mean size"}, "clean_face's_top_atoms'_binding_energies_in_r²SCAN_eV": ["Hf bonded to 4 O and 2 F, 1.1 Å deep: 22.73", "O bonded to 2 Hf, 0.2 Å deep: 535.68", "Hf bonded to 5 O and 2 F, 1.4 Å deep: 22.87", "O bonded to 3 Hf, 1.7 Å deep: 536.38", "O bonded to 4 Hf, 2.5 Å deep: 536.84"], "structure": {"about": "In Å, with z along the outward normal. The atoms with lines are numbered, and the rest of the species and the slab's nearest atoms follow.", "cell_ang": [[10.179, 0.0, 0.0], [0.0, 10.368, 0.0], [0.0, 0.0, 25.0]], "atoms": ["Ru1 0.00 0.00 0.00", "O2 -1.04 -0.34 -1.32", "O3 -0.92 -0.10 1.40", "Hf4 -2.06 -0.91 -3.29", "O 0.60 1.56 -0.11", "O 1.24 -1.11 0.13", "O -3.43 0.19 -2.48", "O -0.74 0.47 -4.01", "F -3.06 -2.41 -2.22", "O -2.60 -2.43 -4.69", "F -0.40 -2.25 -2.94", "O -3.08 0.10 -5.00", "F 2.05 -2.42 -2.26", "F 2.07 2.76 -2.28", "O 1.73 0.20 -2.46", "Hf -4.14 1.58 -3.65", "F -0.41 3.01 -2.88", "Hf -4.10 -3.60 -3.62", "Hf -1.50 1.19 -5.92", "Hf -3.72 -1.43 -6.34", "Hf 0.96 1.58 -3.66"]}, "run_times": ["the ground state of a slab in VASP, in PBEsol and then r²SCAN and then HSE06, with its answer to a field (109 atoms): 2,351 s on 16 vCPUs (Intel Xeon).", "a core hole of a slab in VASP, in PBEsol and then r²SCAN and then HSE06, 4 runs (109 atoms): 1,367 to 1,971 s each on 16 vCPUs (AMD EPYC).", "a core hole of a slab in VASP, in r²SCAN and then HSE06, 3 runs (109 atoms): 1,716 to 6,420 s each on 16 vCPUs (AMD EPYC, Intel Xeon)."]}